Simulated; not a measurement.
{"formula": "InSe", "space_group": "R3m", "property": "point defect", "of": {"defect": "Sb on Se's site", "site": ["Se", "3a", 0, 0, 0.2832]}, "method": {"name": "HSE06 supercell at one k-point, with the atoms relaxed from where r²SCAN+rVV10 left them after a search in PBEsol, and corrected for its size, with r²SCAN+rVV10's changes of energy in a larger supercell of 128 atoms", "program": "VASP 6.6.1, with our DFT code for the band gap and the permittivities, and pydefect 0.10.1 for the correction", "known_error": "Only two deep acceptors' levels were checked, which were 0.06 and 0.13 eV deeper than measured; those tests had no larger supercell and no relaxation in the hybrid."}, "notes": ["Only the nearest neighbours are listed, so longer bonds may be left out. An element's sites are numbered in the order in which the structure lists them."], "caution": "Some of these results are doubtful; see the notes after them.", "values": {"host_band_gap_eV": 1.15, "stable_charges": [0, -1], "transition_levels": [{"charges": "0/-1", "above_valence_band_eV": null, "below_conduction_band_eV": null}]}, "structure": {"cell": {"a": 4.019, "c": 25.252}, "sites": [["In", "3a", 0, 0, 0], ["In", "3a", 0, 0, 0.1103], ["Se", "3a", 0, 0, 0.2832], ["Se", "3a", 0, 0, 0.4938]], "relaxed_in": "r²SCAN+rVV10", "starting_structure": "a calculated one from the Materials Project"}, "ground_state": {"method": "r²SCAN+rVV10", "program": "our DFT code", "energy_above_hull_meV_per_atom": 0, "magnetic_order": "none"}, "notes_on_the_results": {"notes": ["Charges from +1 to −1 were calculated, in a supercell of 48 atoms whose images lie 11.9 Å apart. There, at one mean-value k-point, away from Γ, VASP relaxed 14 defect structures with PBEsol, and then, with r²SCAN+rVV10, the best at each charge that the defect held. A relaxation stops, often at its first step in the second functional, once it is predicted to gain under 4 meV more in the first or 8 meV in the second, and that gain is counted. One that runs out of steps may have up to 50 meV left. The size correction (after Kumagai and Oba) uses a static permittivity of 7.6 to 10.7 by axis. Each of two sites of Se had its own search through the charges. The numbers here are for the site Se1, on which the defect costs least in r²SCAN+rVV10, to within 0.05 eV, at a charge of 0.", "VASP then relaxed the perfect cell and three of the defect's structures in HSE06, on the same lattice but without dispersion forces. The perfect cell's atoms moved by up to 0.03 Å, which gained 0.04 eV, and the defect's structures were given the same moves beforehand. The valence-band top is the perfect cell's highest level, moved by r²SCAN's step from its k-point to the true top, and the gap of 1.1 eV is HSE06's by our DFT code.", "A carrier is widely spread in the hybrid. In so small a cell its exchange with itself and the size correction then make its level too deep, so that isn't settled. In our tests such acceptors came out 0.15 to 0.35 eV deeper than measured.", "With r²SCAN+rVV10, VASP also relaxed the states that are stable or nearly so in a larger supercell, of 128 atoms whose images lie 16.1 Å apart, and corrected them likewise. That changed their energies by +0.31 eV at +1, +0.12 eV at 0 and +0.01 eV at −1. HSE06 wasn't run in that cell, and its energies at those charges are given the same changes. A still larger cell might move a level by up to as much again, either way.", "As the Fermi level rises through the gap, the defect's charge goes from 0 to −1. (0/−1) isn't settled, and came out 0.28 eV above the valence-band top and 0.87 eV below the conduction-band bottom. No positive state was found to be stable in the gap (though the crossing (+1/0) lies only 0.15 eV inside the valence band).", "Counting from the valence-band top, the study from r²SCAN+rVV10's energies, in the same gap, has (0/−1) at 0.15 eV.", "At a charge of −1, it has 3 In at 2.75 Å, where Se had 3 In at 2.63 Å, and lies 0.4 Å off the site. At a charge of 0, with one unpaired electron, it has 3 In at 2.75 Å, where Se had 3 In at 2.63 Å, and lies 0.3 Å off the site.", "The defect's own relaxation in HSE06 gained 0.01 eV at +1, 0.01 eV at 0 and 0.00 eV at −1. At a charge of 0 a carrier has a wide orbital, which in so small a cell gains up to 0.09 eV too much by exchange with itself, so it may be bound that much less.", "The following capture's numbers are only for information, and aren't settled, since its level isn't. At a charge of 0 the defect can capture an electron from the conduction-band bottom, which frees 0.87 eV. The atoms then move, by 2.5 amu^½ Å in mass-weighted distance, and give 0.11 eV to phonons, so the emission peaks at 0.76 eV. Of that relaxation, 0.05 eV is the correction for the cell's size, mostly for the ions' polarisation beyond it. The motion and its forces are only those within the cell. They relax too little within the cell for the phonons' energy to be told from noise, but by a classical estimate the band is 0.18 eV wide at half its height at 300 K. As it came, that energy is 17 meV, for a Huang–Rhys factor of 6.5, which is only for information. The two states' parabolas cross 1.3 eV up, which is the classical barrier to capture without light. Any error in HSE06's gap passes into these energies.", "The levels on the other site are only for information, and are from r²SCAN+rVV10's energies in the first supercell, counted from HSE06's valence-band top. On Se2 it costs 0.02 eV less in mid-gap, and has (0/−1) shallow, about 0.04 eV from the valence-band top by a hydrogen-like model.", "The remaining notes are on the crystal's structure and ground state.", "At its size, the gap in r²SCAN+rVV10 is typically 20 to 40% too narrow, by our tests, and can be under half the real one."]}, "run_times": {"this_property": ["Our DFT code, r²SCAN single point, 2 runs (4 atoms): 4 s (100 k-points) and 9 s (392 k-points) on 4 vCPUs (AMD EPYC).", "Our DFT code, r²SCAN single point with band energies, 3 runs (4 atoms): from 7 s (196 k-points, bands at 4 k-points) to 11 s (242 k-points, bands at 150 k-points) on 4 vCPUs (AMD EPYC), summing to 26 s.", "Our DFT code, HSE06 single point (4 atoms, 196 k-points): 27 s on 16 vCPUs (AMD EPYC).", "Our DFT code, r²SCAN DFPT Γ-point phonons, permittivity and Born charges with their ground state (4 atoms, 242 k-points, further k-points of its own for the field's response): 24 s on 16 vCPUs (AMD EPYC).", "pydefect, finite-size charge corrections, 19 runs: 2 to 3 s each on 4 vCPUs, summing to 46 s.", "Its runs, timed or not, include those on the perfect crystal, and the semilocal search for the defect's structures."]}}